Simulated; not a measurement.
{"formula": "Ti10AuSn6", "space_group": "P-31m", "property": "Mössbauer parameters", "of": {"nucleus": "197Au"}, "method": {"name": "r²SCAN", "program": "dft", "known_error": "Those of linear gold(I) were 11 to 38% too small, and those of square-planar gold(III) up to 1.9 mm/s off, most of all where the measured one is near zero. These runs use the DFT code's usual PAW data, as the ground state did."}, "notes": ["The hyperfine field rests on the calculated magnetic order, leaves out its orbital and dipolar parts, which can be as large, and isn't given as a value. It has hardly been tested at this nucleus, and may be several times off.", "Spin–orbit coupling is left out, which can move the gradients at and beside Au and Sn. In our tests it moved some heavy elements' by next to nothing, and Bi's in Bi₂Se₃ by over half.", "The gradients are those of the magnetic state, whose order, uneven filling of the orbitals or slight distortion can give a site a gradient or an asymmetry that the structure's symmetry forbids.", "The line was fitted to shifts from −1.47 to +2.45 mm/s, so one outside that range may be further off.", "The remaining notes are on the crystal's structure and ground state.", "r²SCAN can give a metal moments that are too large, or that the real one lacks, and can choose the wrong order."], "caution": "Some of these results are doubtful; see the notes after them.", "values": {"sites": {"Au": {"isomer_shift_mm_per_s": null, "quadrupole_splitting_mm_per_s": -0.01, "contact_hyperfine_field_T": null}}}, "structure": {"cell": {"a": 8.156, "c": 5.602}, "sites": [["Ti", "2c", "1/3", "2/3", 0], ["Ti", "2d", "1/3", "2/3", 0.5], ["Ti", "6k", 0.2666, 0, 0.2749], ["Au", "1a", 0, 0, 0], ["Sn", "6k", 0.3851, 0, 0.7593]], "relaxed_in": "r²SCAN", "starting_structure": "a guess, made by putting other elements into another crystal's structure, and relaxing or resizing it with learned potentials"}, "ground_state": {"method": "r²SCAN", "program": "dft", "energy_above_hull_meV_per_atom": 8, "magnetic_order": "ferromagnetic"}, "notes_on_the_results": {"notes": ["The parameters are for atoms at rest. Velocities are for the γ ray of 77.3 keV. The splitting has the sign of eQVzz, for the ground level's tabulated quadrupole moment Q of +547 mb (Stone, IAEA, INDC(NDS)-0833, 2021).", "At Au the isomer shift comes out as +7.42 mm/s.", "At Au, a coarser mesh of k-points changes the quadrupole splitting by 0.01 mm/s.", "So its gradient, in 10²¹ V/m², isn't given as a value: Vzz = −0.073 along c and η = 0.", "At Au the calculation gives a contact hyperfine field of −71.4 T, counted as positive along the crystal's net spin moment.", "By Löwdin's projections in the DFT code, Au's d orbitals hold 9.55 electrons, and dxy + dx²−y² − (dxz + dyz)/2 − dz² is +0.01, with z along the axis of Vzz. These counts move charge from anions to cations, so they compare only between sites with like neighbours, and to about 0.03 electron. A positive imbalance makes Vzz more positive, but uneven p orbitals, which aren't counted, often outweigh it.", "The isomer shift is against a source in Pt, from the density at the nucleus by a straight line that is fitted to the measured shifts of 12 sites. It misses those by nearly a fifth of their range, so the shift isn't given as a value."]}, "run_times": {"this_property": ["r²SCAN single point with electric field gradients (17 atoms, 768 k-points, spin-polarised): 4.6 min on 16 vCPUs (Intel Xeon).", "r²SCAN single point with electric field gradients on a coarser k-mesh as a check (17 atoms, 324 k-points, spin-polarised): 5.3 min on 4 vCPUs (Intel Xeon).", "r²SCAN single point (17 atoms, 324 k-points, spin-polarised): 40 s on 16 vCPUs (AMD EPYC).", "Together these used 1.8 vCPU-hours."]}}